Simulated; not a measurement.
{"formula": "Cr2SiO4", "space_group": "Fddd", "property": "relaxed structure and ground state", "method": {"name": "PBE+D3", "program": "dft", "in_general": "The crystal is relaxed with density functional theory in a plane-wave PAW code, using PBE+D3, with spin. That is PBE, a GGA functional, with the D3(BJ) correction for dispersion forces. DFT starts from a learned potential's guess (PET-MAD or PET-OMat) where that lies near the starting structure, and from the starting structure too where the guess goes far. A few collinear magnetic orders are tried wherever a moment survives, and the relaxation keeps the starting symmetry unless such an order lowers it. All this is at 0 K, for perfectly ordered crystals, without zero-point energy, spin–orbit coupling or a Hubbard U."}, "caution": "Some of these results are doubtful; see the notes after them.", "values": {"volume_Å3_per_atom": 10.76, "density_g_per_cm3": 4.32, "formation_energy_eV_per_atom": -2.024, "band_gap_eV": 1.76, "least_direct_gap_eV": 1.79, "magnetic_order": "antiferromagnetic", "net_spin_moment_μB_per_formula_unit": 0.0, "largest_atomic_spin_moment_μB": 2.61}, "structure": {"origin_choice": 2, "cell": {"a": 5.719, "b": 9.542, "c": 11.043}, "sites": [["Cr", "16f", 0.125, 0.4992, 0.125], ["Si", "8a", 0.125, 0.125, 0.125], ["O", "32h", 0.0454, 0.2683, 0.4509]], "relaxed_in": "PBE+D3", "starting_structure": "a measured one from the Crystallography Open Database", "before_relaxation": {"space_group": "Fddd", "origin_choice": 2, "cell": {"a": 5.701, "b": 9.585, "c": 11.165}, "sites": [["Cr", "16f", 0.125, 0.4815, 0.125], ["Si", "8a", 0.125, 0.125, 0.125], ["O", "32h", 0.0434, 0.2696, 0.4516]]}}, "measured": ["Measured at an unlisted temperature: a = 5.701 Å, b = 9.585 Å and c = 11.165 Å (Miletich et al., Physics and Chemistry of Minerals, 1999; COD 9006641). The relaxed volume is 1.2% smaller. In the measured cell, the relaxed fractional coordinates put every atom within 0.17 Å of its measured place."], "notes_on_the_results": {"notes": ["Relaxed Cr₂SiO₄: space group Fddd, 14 atoms in the primitive cell, 10.76 Å³ per atom, 4.32 g/cm³", "Neighbours: Cr has 6 O (2 at 1.98, 2 at 2.07 and 2 at 2.86 Å) and 1 Cr at 2.40 Å [CrO₄ square, angles 80 to 101°; 2 more O at 3.03 Å]. Si has 4 O at 1.64 Å [SiO₄ tetrahedron, angles 103 to 118°]. O has 1 Si at 1.64 Å and 3 Cr (1 at 1.98, 1 at 2.07 and 1 at 2.86 Å). The shortest Cr–Si distance is 3.10 Å and Si–Si 3.92 Å.", "Formation energy: −2.024 eV per atom, from antiferromagnetic bcc Cr (space group Im-3m), Si (space group Fd-3m) and O₂ molecules.", "D3's coefficients for Cr aren't steady in this crystal. As its lengths go from 85% to 102%, their change moves D3's energy by 122 meV per atom, by the program s-dftd3. In our tests of HSE06+D3, crystals in which it moved by over 8 meV per atom typically came out 2% larger in volume than in r²SCAN+rVV10, and others 3% smaller. So this cell and its energy may be false.", "Magnetism: antiferromagnetic, with no net moment. Spins are opposed in all of the Cr–Cr pairs at 2.40 Å and in all at 3.11 Å. The spins form alternating (011) layers, 1.8 Å apart. The moments within atomic spheres, whose radii are about 0.4 of each atom's shortest bond and so grow with it, are Cr ±2.60 μB.", "This is the lowest state found from 20 collinear starts. On one structure close to the final one, rougher runs with fewer k-points give the states these energies in meV per Cr, by the share of Cr–Cr pairs that are opposed: this order (all at 2.40 Å, all at 3.11 Å and all at 3.71 Å), −437; all at 2.40 Å, half at 3.11 Å and all at 3.71 Å, −429; all at 2.40 Å, half at 3.11 Å and none at 3.71 Å, −423; all at 2.40 Å, 1/4 at 3.11 Å and half at 3.71 Å, −422; parallel, 0. With each relaxed and with the full k-points, this state lies 344 meV per Cr below parallel spins. The list leaves out further states, from −419 up.", "Band gap (PBE+D3): 1.76 eV, indirect, from Γ to a point near k = (0.31, 0.48, 0.63). The least direct gap is 1.79 eV, at Γ. Here k is in the reciprocal axes of the conventional cell."], "on_the_method": {"caveats": ["D3's coefficients for Cr aren't steady in this crystal. As its lengths go from 85% to 102%, their change moves D3's energy by 122 meV per atom, by the program s-dftd3. In our tests of HSE06+D3, crystals in which it moved by over 8 meV per atom typically came out 2% larger in volume than in r²SCAN+rVV10, and others 3% smaller. So this cell and its energy may be false.", "D3's coefficients change steeply with this crystal's size, which may have given it a false cell, energy, modulus or magnetic order."]}}, "run_times": {"this_calculation": ["PBE+D3 single point, 22 runs: from 4 s (14 atoms, 96 k-points, light settings) to 53 s (14 atoms, 240 k-points, spin-polarised) on 4 vCPUs, summing to 4.1 min.", "PBE+D3 single point, 4 runs (28 atoms, spin-polarised, light settings): from 6 s (60 k-points) to 8 s (64 k-points) on 16 vCPUs, summing to 29 s.", "PBE+D3 relaxation, 2 runs (spin-polarised): 10 s (28 atoms, 32 k-points, 11 steps) and 22 s (14 atoms, 5×5×5 k-mesh, 7 steps) on 16 vCPUs.", "PBE+D3 relaxation (14 atoms, 4×4×4 k-mesh, spin-polarised, 14 steps): 23 s on 4 vCPUs (AMD EPYC).", "PBE+D3 single point with band energies (14 atoms, 240 k-points, bands at 72 k-points, spin-polarised): 11 s on 16 vCPUs (AMD EPYC).", "PBE+D3 single point with band energies (14 atoms, 240 k-points, bands at 22 k-points, spin-polarised): 40 s on 4 vCPUs (Intel Xeon).", "s-dftd3, D3 dispersion energies at several volumes (14 atoms): 1 s on 4 vCPUs (Intel Xeon).", "Together these used 40 vCPU-minutes."]}}